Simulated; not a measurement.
{"formula": "MgSc4S5", "space_group": "I4/m", "property": "relaxed structure and formation energy", "method": {"name": "r²SCAN", "program": "dft", "known_error": "On compounds other than oxides and halides in our tests, it missed measured formation enthalpies by 0.06 eV per atom and volumes by 1.6% on average. Its competing phases and elements may have used any of our builds. Put on one zero, their energies agreed within 0.13 meV per atom in nine of ten, but about one magnetic run in fifty ended in another state."}, "notes": ["A learned potential took the relaxation's first steps, and DFT finished it. No distortion of lower symmetry was looked for, except any that an order of spins or orbitals brings, so the crystal may be unstable against one.", "The hull is built from a list of measured and predicted phases of these elements, in the same method. Most of those were relaxed by a learned potential and then loosely by DFT, which in a few left the potential's cell as it was.", "In our tests the cohesive energies of 22 transition metals missed by 0.4 eV per atom on average, and a compound carries its elements' errors in proportion.", "The states at the Fermi level are averaged over about 0.1 eV.", "A label such as S1 counts that element's sites, in the structure's order.", "The formation energy is relative to hcp Mg, hcp Sc (ferromagnetic in r²SCAN, unlike the real metal; the moments lower that metal by about 40 meV per Sc atom) and orthorhombic S₈.", "Our list of phases has no other structure of this formula, so none was compared."], "structure": {"cell": {"a": 8.239, "c": 5.208}, "sites": [["Mg", "2a", 0, 0, 0], ["Sc", "8h", 0.198, 0.3992, 0], ["S", "2b", 0, 0, 0.5], ["S", "8h", 0.097, 0.7058, 0]], "relaxed_in": "r²SCAN", "before_relaxation": {"source": "a calculated one from the Alexandria database", "space_group": "I4/m", "cell": {"a": 8.259, "c": 5.22}, "sites": [["Mg", "2a", 0, 0, 0], ["Sc", "8h", 0.1966, 0.4001, 0], ["S", "2b", 0, 0, 0.5], ["S", "8h", 0.0977, 0.7065, 0]]}}, "values": {"formation_energy_eV_per_atom": -1.985, "energy_above_hull_meV_per_atom": 49, "cohesive_energy_eV_per_atom": 5.24, "band_gap_eV": 0.0, "states_at_fermi_level_per_eV_per_atom": 0.45, "unenhanced_sommerfeld_coefficient_mJ_per_K2_per_mol_of_atoms": 1.06, "density_g_per_cm3": 3.42, "volume_Å3_per_atom": 17.68, "magnetic_order": "none", "dimensions_of_bonding": 3, "is_polar": false, "nearest_neighbours_Å": {"Mg–S": 2.55, "Sc–S": 2.58}, "neighbours": {"Mg": "6 S (4 at 2.55 and 2 at 2.60 Å) [MgS₆ octahedron]", "Sc": "6 S at 2.58 to 2.66 Å [ScS₆ octahedron]", "S1": "2 Mg at 2.60 Å and 4 Sc at 2.62 Å", "S2": "1 Mg at 2.55 Å and 5 Sc at 2.58 to 2.66 Å"}, "shortest_distances_of_other_pairs_Å": {"Sc–Sc": 3.66, "Mg–Sc": 3.67}, "lowest_mixture_of_other_formulas": [{"formula": "ScS", "space_group": "P6_3/mmc", "share_of_atoms": 0.8, "formation_energy_eV_per_atom": -2.123, "structure_is_by_analogy": true}, {"formula": "MgS", "space_group": "Fm-3m", "share_of_atoms": 0.2, "formation_energy_eV_per_atom": -1.677, "structure_is_from": "the Materials Project"}], "energy_above_that_mixture_meV_per_atom": 49}, "notes_on_the_results": {"notes": ["Through its 6 S, Mg shares edges with 12 Sc, and corners with 2 Mg (Mg–S–Mg 180°) and 4 Sc. Through its 6 S, Sc shares edges with 3 Mg and 9 Sc, and corners with 1 Mg and 5 Sc (Sc–S–Sc 177 to 180°).", "No lower state came from starting with parallel spins."]}, "run_times": {"relaxation_and_ground_state": ["The learned potential PET-MAD, first guess at the structure, which DFT may not use (10 atoms): 11 s on 4 vCPUs (AMD EPYC).", "r²SCAN single point, 5 runs (10 atoms): from 10 s (48 k-points, spin-polarised) to 17 s (500 k-points) on 4 vCPUs (AMD EPYC), summing to 62 s.", "r²SCAN relaxation, 2 runs (10 atoms): 12 s (500 k-points, 4 steps) and 15 s (256 k-points, 6 steps) on 16 vCPUs (AMD EPYC).", "r²SCAN single point with band energies (10 atoms, 256 k-points, bands at 191 k-points): 8 s on 16 vCPUs (AMD EPYC).", "Together these used 14 vCPU-minutes."]}}